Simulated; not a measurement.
{"formula": "Li4CuWO6", "space_group": "C2", "property": "magnetic ground state among collinear orders", "method": {"name": "r²SCAN", "program": "dft", "known_error": "On insulators without a U in our tests, it told rightly whether a magnet has a net moment or is an antiferromagnet in 124 of 135, missed measured ordered moments by 0.4 μB on average, and gave an order to 9 of 22 that really have none. Its competing phases and elements may have used any of our builds. Put on one zero, their energies agreed within 0.13 meV per atom in nine of ten, but about one magnetic run in fifty ended in another state."}, "notes": ["The moments are spins alone, and a site's is that within a sphere whose radius is about 0.4 of its atom's shortest bond.", "A label such as O1 counts that element's sites, in the structure's order.", "The values with spin–orbit coupling rest on a further run, with no atom moved and the spins started along c. All the others leave it out."], "caution": "Some of these results are doubtful; see the notes after them.", "structure": {"cell": {"a": 5.031, "b": 8.979, "c": 5.026, "beta": 107.72}, "sites": [["Li", "2a", 0, 0, 0], ["Li", "2a", 0, 0.3247, 0], ["Li", "2a", 0, 0.6747, 0], ["Li", "2b", 0, 0.1756, 0.5], ["Cu", "2b", 0, 0.8397, 0.5], ["W", "2b", 0, 0.5102, 0.5], ["O", "4c", 0.2258, 0.5008, 0.2593], ["O", "4c", 0.236, 0.6526, 0.738], ["O", "4c", 0.2417, 0.3482, 0.7214]], "relaxed_in": "r²SCAN", "starting_structure": "a calculated one from the Open Quantum Materials Database"}, "values": {"magnetic_order": "antiferromagnetic", "kind_of_order_is_decided_in_this_method": false, "net_moment_μB_per_formula_unit": 0.0, "site_moments_μB": {"Cu": [0.66, -0.66], "O1": [0.05, -0.05], "O3": [0.1, -0.1]}, "with_spin_orbit": {"sizes_of_spin_moments_μB": {"Cu": 0.66}}, "without_it_on_the_same_k_points": {"sizes_of_spin_moments_μB": {"Cu": 0.66}}, "list_of_orders": [{"order": "the ground state's order (spins opposed in half of the Cu–Cu pairs at 5.03 Å and none at 5.15 Å)", "energy_meV_per_magnetic_atom": -0.3}, {"order": "parallel spins", "energy_meV_per_magnetic_atom": 0}, {"order": "spins opposed in half of the Cu–Cu pairs at 5.03 Å and half at 5.15 Å", "energy_meV_per_magnetic_atom": 0.2}, {"order": "spins opposed in half of the Cu–Cu pairs at 5.03 Å and all at 5.15 Å", "energy_meV_per_magnetic_atom": 0.7}, {"order": "spins opposed in all of the Cu–Cu pairs at 5.03 Å and half at 5.15 Å", "energy_meV_per_magnetic_atom": 0.7}]}, "ground_state": {"method": "r²SCAN", "program": "dft", "energy_above_hull_meV_per_atom": 68}, "notes_on_the_results": {"notes": ["By their coarse meshes of k-points, the list's energies can be several meV off.", "The magnetic order is undecided, since the lowest states are too close to rank with confidence. One of them has a net moment of 1.0 μB per formula unit, and the values are for another. Spins are opposed in half of the Cu–Cu pairs at 5.03 Å and in none at 5.15 Å. The spins form alternating (001) layers, 4.8 Å apart.", "This is the lowest state found from seven collinear starts. The list's distances and energies, per Cu, are from rougher runs with fewer k-points, on the structure relaxed from parallel spins. With the full k-points, and relaxed only where that promised a gain, this state lies 0.3 meV per Cu below parallel spins. Relaxing this order promised next to no gain, so its structure is the one to which the parallel start relaxed. The gap depends on the order: in r²SCAN and on the same k-points, another state, with a net moment of 1.0 μB per formula unit, has a gap that is 0.15 eV narrower. In the rougher runs, an opposed order at +0.2 meV per Cu has a gap in r²SCAN that is 0.21 eV wider than parallel spins'. The list leaves out further states, from +1.0 up.", "Without a U, the gap in r²SCAN of a compound with moments on an open d shell can be several times too narrow."]}}